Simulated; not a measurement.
{"film": "amorphous In–Zn oxide (In:Zn = 1:3)", "defect": "one added H", "method": "Plane-wave PAW DFT in VASP 6.6.1, with the potentials In_d, Ga_d_GW, Zn, O and H, at 450 eV, in a periodic amorphous cell of about 72 metal atoms, made self-consistent at the one k-point (¼, ¼, ¼). Each run begins with a rough one in PBEsol, which in a charged cell gives a BRMIX warning, as it starts from neutral atoms. Every run is a single point at a structure that r²SCAN relaxed in our DFT code, in a cell that a learned potential had quenched. A defect's structure is a minimum from a search about one site. It needn't be the lowest there, nor its charge the stable one. The cell has one defect for about 100 O, and a uniform background cancels any charge. Its O are matched to the perfect film's by the least movement, which also names any vacant site, and a distance from the defect is from the nearest of that site and its H. r²SCAN and LAK are meta-GGAs, and HSE06 is a screened hybrid. A shift is a core electron's binding energy, as XPS sees it, less its element's mean in the perfect cell. An initial-state shift has no hole, and is that of the depth of r²SCAN's 1s level, for the metals too. A shift with the hole comes from the cost in total energy of taking an electron from one atom's O 1s, In 3d, Ga 2p or Zn 2p shell and out of the cell, while the valence electrons relax, without spin, and the atoms and the other core electrons are held. That cost less the 1s level's depth is set against its mean over eight O, or two atoms of that metal, drawn at random from the perfect cell, and the difference is added to the initial-state shift. A defect's cell is aligned with the perfect one on the levels of the half of the atoms that lie furthest from the defect. The atoms described are any hydroxyl's O, the nearest metal to any H on metal and, where electrons are trapped, the nearby metal or pair of metals whose spheres gain most s electrons in r²SCAN. Beside an H, those must also match the metals that hold the electrons in our DFT code. If that leaves no O or no metal, the most changed one is added, which is that within 4 Å whose 1s level the defect moves most, up or down. In, Ga and Zn count as bonded to O within 2.65, 2.35 and 2.5 Å, and to H within 2.45, 2.2 and 2.25, and H to O within 1.3.", "film's_making": "The film is modelled by 7 cubic, periodic and stoichiometric cells of 153 atoms, with no surface and no hydrogen of their own. A learned potential cooled each from a melt, at 30 K/ps from 1,900 to 700 K, at no pressure. Most compositions were cooled more slowly, but those like this one then tend to crystallise. 3 more of this film's cells were dropped for beginning to crystallise. r²SCAN relaxed the cells to zero pressure, though a cube keeps a shear stress of about 1 GPa, and aged them: it put a vacancy (neutral, and +2) or a proton at each O, or a hydride beside each metal atom, relaxed, undid that and relaxed again, and kept any form that was over 0.04 eV lower with no O–O or metal–metal bond. A wider search can still find lower ones. A sputtered or ALD film isn't made so, and its structure may differ.", "known_errors": "An initial-state shift can have the wrong sign beside a defect: in our first 450 or so defects, r²SCAN's hole added 0.4 to 1.0 eV at a hydroxyl, and took 0.3 to 1.0 eV from a metal with trapped electrons, 0.2 ± 0.1 from a hydride's metal and 0.1 ± 0.2 from an O beside a vacancy. Beside a charged defect that was alone, with no free carriers, the shifts would be roughly 0.2 eV higher for each positive charge and lower for each negative one, which can be 100% of them, and that isn't added. The few drawn atoms leave the zero of the shifts with a hole unsure by about 0.04 eV, or 8% of a shift of 0.5 eV. In five defects' cells, a cutoff of 600 eV or four k-points moved r²SCAN's shifts by at most 0.01 eV, or 2% of their mean size. Between gases, such shifts were within about 5% of those of PySCF with all electrons, though each metal had only two or three gases. No larger cell was tried, and no second code has repeated a film.", "lab_check": "Against hydroxyls' measured O 1s shifts in eight crystalline hydroxides and oxyhydroxides, r²SCAN's were 14% (0.16 eV) off on average, mostly too small, which passes our bar of 25%. LAK's and HSE06's were 12% off. In amorphous InGaZnO₄, ZnGa₂O₄ and ZnAl₂O₄, seven separations of O 1s from a metal's line, less the same in that metal's own oxide, were 92% (0.23 eV) off in r²SCAN, which misses that bar, though the sources themselves scatter by 0.1 to 0.3 eV. The shifts of metal–metal bonds in GaSe and InSe had the right sign and were 33% too small, but are too few for a test. No shift at a vacancy or a hydride was checked.", "series": "XPS shifts: added H atoms in amorphous In–Zn oxide (In:Zn = 1:3)", "cell": {"name": "cell 2, site 141", "atoms_with_no_defect": "In18 Zn54 O81", "side_Å": 12.27, "film's_density_g/cm³": 6.03}, "charge": "+1", "hydrogen_is": "a hydroxyl", "atoms_within_4_Å_of_the_defect_or_described_below,_by_their_numbers_in_this_cell,_xyz_in_Å": "H 153: 0.00 0.00 0.00; O 86: -0.54 -0.84 0.23; O 136: 0.75 1.29 -0.27; Zn 18: -1.76 0.37 1.41; Zn 48: 1.13 -2.01 -0.38; Zn 44: 2.40 0.33 -0.47; Zn 34: -1.62 -1.31 -1.37; In 6: -0.76 1.88 -1.67; O 131: 2.22 -1.03 1.03; Zn 61: 0.60 2.11 1.51; Zn 46: 0.94 -0.66 2.48; O 141: -2.13 1.81 0.09; O 143: -0.33 0.83 2.68; O 140: 1.96 -0.97 -1.92; O 90: -1.88 0.17 -2.59; O 94: -0.50 -2.81 -1.84; O 76: -2.74 -1.03 2.33; Zn 70: 1.65 0.29 -3.45; O 125: 0.70 1.91 -3.29; O 97: 1.08 -3.73 0.50; O 138: 0.23 -2.37 3.20", "atoms": [{"line": "O 1s of atom 86", "is": "a hydroxyl's O", "neighbours_(and_how_many_O_each_metal_has)": "Zn at 1.98 Å (4 O), Zn at 2.09 Å (4 O), Zn at 2.13 Å (5 O); H at 1.026 Å", "from_the_defect_Å": 1.03, "in_the_perfect_film": "Zn at 1.93 Å (4 O), Zn at 1.98 Å (4 O), Zn at 2.00 Å (5 O), Zn at 2.18 Å (5 O)", "moved_from_there_Å": 0.62, "initial-state_shift_in_r²SCAN_eV": 0.4, "of_which_the_change_from_the_perfect_film_eV": 0.77, "shift_with_the_hole_eV": {"r²SCAN": 1.0, "LAK": 1.12, "HSE06": 1.01}}, {"line": "Zn 2p of atom 18", "is": "the most changed metal within 4 Å", "neighbours": "O at 1.94, 1.97, 1.99 and 2.09 Å; nearest metal Zn at 2.94 Å", "from_the_defect_Å": 2.28, "in_the_perfect_film": "O at 1.97, 1.98, 2.00 and 2.01 Å; nearest metal Zn at 2.87 Å", "moved_from_there_Å": 0.21, "initial-state_shift_in_r²SCAN_eV": 0.21, "of_which_the_change_from_the_perfect_film_eV": 0.35, "shift_with_the_hole_eV": {"r²SCAN": 0.38, "LAK": 0.42, "HSE06": 0.39}}], "other_atoms_within_4_Å": {"columns": "the atom (and its neighbours), its distance from the defect in Å, its initial-state shift in r²SCAN, and the change in that from the perfect film, in eV", "rows": ["O 136 (InZn2) 1.51 -0.15 0.38", "Zn 48 (5 O) 2.34 0.06 0.20", "Zn 44 (4 O) 2.47 0.27 0.18", "Zn 34 (4 O) 2.49 -0.12 0.10", "In 6 (6 O) 2.62 0.02 0.13", "O 131 (InZn3) 2.65 -0.07 -0.01", "Zn 61 (4 O) 2.66 -0.22 0.13", "Zn 46 (4 O) 2.73 -0.25 -0.04", "O 141 (InZn3) 2.80 0.69 0.09", "O 143 (InZn3) 2.82 0.10 0.02", "O 140 (Zn4) 2.91 0.07 0.14", "O 90 (In3Zn) 3.20 0.10 0.05", "O 94 (InZn3, was InZn4) 3.40 0.17 0.05", "O 76 (Zn4) 3.74 0.51 0.41", "Zn 70 (4 O) 3.83 0.07 0.02", "O 125 (In2Zn2) 3.87 0.13 0.04", "O 97 (Zn4) 3.92 0.10 0.11", "O 138 (Zn4) 3.99 -0.28 -0.01"]}, "initial-state_shifts_in_r²SCAN_of_the_cell's_80_O_other_than_a_hydroxyl's": {"mean_change_from_the_perfect_film_of_the_11_within_4_Å_eV": 0.11, "greatest_eV": {"here": 0.69, "at_the_same_sites_in_the_perfect_film": 0.61}, "number_over_+0.8_eV": {"here": 0, "at_the_same_sites_in_the_perfect_film": 0}}, "rough_addition_to_the_shifts_beside_the_defect_if_it_were_alone,_with_no_background_or_free_carriers,_as_a_point_charge_in_the_film's_calculated_static_permittivity_eV": 0.2, "mean_seconds_for_one_hole_on_16_vCPUs,_with_the_last_two_starting_from_r²SCAN's_orbitals": {"the start in PBEsol": 177, "r²SCAN": 305, "LAK": 510, "HSE06": 1870}, "run_times": ["r²SCAN ground state, with core levels and field gradients, in VASP, 2 runs (153 to 154 atoms): 330 to 449 s each on 16 vCPUs (Intel Xeon).", "single points with a core hole in r²SCAN, then LAK, then HSE06, in VASP, 2 runs (154 atoms): 2,757 to 2,973 s each on 16 vCPUs (AMD EPYC).", "LAK ground state, with core levels and field gradients, in VASP (154 atoms): 407 s on 16 vCPUs (AMD EPYC).", "HSE06 ground state, with core levels and field gradients, in VASP (154 atoms): 2,130 s on 16 vCPUs (Intel Xeon)."]}